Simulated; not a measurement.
{"formula": "PbAlO(BO3)", "space_group": "Pnma", "property": "relaxed structure and ground state", "method": {"name": "BEEF-vdW", "program": "VASP 6.6.1", "in_general": "The crystal is relaxed with density functional theory in VASP, a plane-wave PAW code, using BEEF-vdW, a nonlocal van der Waals functional that was trained on molecules, solids and surfaces, with spin. DFT starts from a learned potential's guess (PET-MAD or PET-OMat) where that lies near the starting structure, and from the starting structure too where the guess goes far. A few collinear magnetic orders are tried wherever a moment survives, and the relaxation keeps the starting symmetry unless such an order lowers it. All this is at 0 K, for perfectly ordered crystals, without zero-point energy, spin–orbit coupling or a Hubbard U. VASP gives the energies, forces and stresses, and our own optimiser moves the atoms and the cell, with the stress corrected for the finite cutoff.", "caveats": ["Spin–orbit coupling, which is left out, may narrow this gap. In our tests on 186 insulators with lead, pooled over methods from PBE and r²SCAN to hybrids and G₀W₀, it took 0.3 eV off the gap in the median, and up to 1.4."]}, "values": {"volume_Å3_per_atom": 12.07, "density_g_per_cm3": 6.07, "formation_energy_eV_per_atom": -2.329, "band_gap_eV": 3.07, "least_direct_gap_eV": 3.2, "magnetic_order": "none"}, "structure": {"cell": {"a": 7.037, "b": 5.833, "c": 8.231}, "sites": [["Pb", "4c", 0.0628, 0.25, 0.3598], ["Al", "4a", 0, 0, 0], ["B", "4c", 0.2713, 0.25, 0.756], ["O", "4c", 0.1686, 0.25, 0.8997], ["O", "4c", 0.403, 0.25, 0.3921], ["O", "8d", 0.1748, 0.5451, 0.1829]], "relaxed_in": "BEEF-vdW", "starting_structure": "a measured one from the Crystallography Open Database", "before_relaxation": {"space_group": "Pnma", "cell": {"a": 6.921, "b": 5.713, "c": 8.021}, "sites": [["Pb", "4c", 0.0623, 0.25, 0.3619], ["Al", "4a", 0, 0, 0], ["B", "4c", 0.2701, 0.25, 0.7585], ["O", "4c", 0.1669, 0.25, 0.9039], ["O", "4c", 0.4002, 0.25, 0.3885], ["O", "8d", 0.1722, 0.5436, 0.1844]]}}, "measured": ["Measured at an unlisted temperature: a = 6.921 Å, b = 5.713 Å and c = 8.021 Å (Park et al., Solid State Sciences 5, 565, 2003; COD 1533961). The relaxed volume is 6.5% larger. In the measured cell, the relaxed fractional coordinates put every atom within 0.04 Å of its measured place."], "notes_on_the_results": {"notes": ["Relaxed PbAlO(BO₃): space group Pnma, 28 atoms in the primitive cell, 12.07 Å³ per atom, 6.07 g/cm³", "Neighbours: Pb has 4 O (1 at 2.36, 2 at 2.39 and 1 at 2.41 Å) [PbO₄, all to one side, with angles of 68, 75, 92 and 125°]. Al has 6 O (2 at 1.84, 2 at 1.96 and 2 at 2.05 Å) [AlO₆ octahedron, uneven bonds, angles 81 to 99°]. B has 3 O at 1.39 Å. O1 has 1 B at 1.39 Å and 2 Al at 2.05 Å. O2 has 2 Al at 1.84 Å (105° apart) and 2 Pb at 2.36 and 2.41 Å. O3 has 1 B at 1.39 Å, 1 Al at 1.96 Å (B–O–Al 128°) and 1 Pb at 2.39 Å. The shortest Al–Al distance is 2.92 Å, Pb–Al 3.33 Å and Pb–Pb 3.82 Å.", "Formation energy: −2.329 eV per atom, from fcc Pb (space group Fm-3m), fcc Al (space group Fm-3m), α-rhombohedral B (space group R-3m) and O₂ molecules.", "Magnetism: no moments survive from a start with parallel spins.", "Band gap (BEEF-vdW): 3.07 eV, indirect, from Γ to a point near k = (0, 0.27, 0.25). The least direct gap is 3.20 eV, at a point near k = (0, 0.13, 0). Spin–orbit coupling, which is left out, may narrow this gap. In our tests on 186 insulators with lead, pooled over methods from PBE and r²SCAN to hybrids and G₀W₀, it took 0.3 eV off the gap in the median, and up to 1.4. Here k is in the reciprocal axes of the conventional cell."]}, "run_times": {"this_calculation": ["VASP, BEEF-vdW single point, 2 runs (28 atoms): 2.7 min (16 k-points, spin-polarised, light settings) and 2.9 min (72 k-points) on 32 vCPUs (AMD EPYC).", "The learned potential PET-OMat, finite-difference Hessian to precondition DFT's relaxation (28 atoms): 10 s on 4 vCPUs (AMD EPYC).", "VASP, BEEF-vdW relaxation (28 atoms, 16 k-points, 4 steps): 4.3 min on 32 vCPUs (AMD EPYC).", "VASP, BEEF-vdW single point with band energies (28 atoms, 36 k-points, bands at 77 k-points): 6.7 min on 32 vCPUs (AMD EPYC).", "Together these used 8.8 vCPU-hours."]}}